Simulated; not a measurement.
{"formula": "GaN", "crystal": "GaN", "space_group": "P6_3mc", "property": "how much a point defect lowers the lattice thermal conductivity", "of": {"defect": "As on Ga's site", "site": "2b (0.3333, 0.6667, 0)", "charge": 0, "unpaired_electrons": 0, "guest's_distance_from_that_site_in_r²SCAN_Å": 0.03, "masses_amu": {"As": 74.9, "Ga": 69.7}, "1e20_per_cm3_as_percent_of_the_atoms": 0.11}, "series": ["Defects on Ga's site in GaN, at a charge of 0, as scatterers of heat", "As on Ga's site in GaN, at each charge, as a scatterer of heat", "As on Ga's site in different crystals, at a charge of 0, as a scatterer of heat"], "method": {"programs": "VASP 6.6.1 for the forces, phono3py 4.13 for three-phonon scattering and the Boltzmann equation, FourPhonon 1.3 for four-phonon scattering, and our own scripts for the sum over the three lowest branches, isotope scattering (by Tamura's formula), relaxations, force constants and T-matrix", "steps": ["The defect's spin and starting structure were taken from a separate search of ours in VASP, among several structures.", "It was relaxed in r²SCAN in supercells of 72 and 192 sites, and from r²SCAN's structure in HSE06 and in PBEsol in 72, each at that method's own lattice constants. Since one k-point can distort a defect in the small supercell, r²SCAN relaxed it there with 3 symmetric ones, and the force that one alone then leaves was taken out of the other two methods' relaxations. Its distances and stretching constants are given for the large supercell in r²SCAN, and for the small one in the other two.", "In each of those, force constants were calculated for the guest and its first neighbours, and for any far-moved or spin-bearing atoms and their neighbours, by moves of ±0.02 Å, with symmetry used for equivalent atoms. In r²SCAN's small supercell that was done for the nearest 19 atoms, out to about the second neighbours, and every method takes the outer ones' part from there. HSE06 and PBEsol take the change from the small supercell to the large one from r²SCAN. Further out, to about 9 Å, the change in the force constants comes from the defect's strain and the pure crystal's third-order constants.", "Each phonon's rate of scattering is the T-matrix's, which holds to all orders for one defect in an endless crystal (after Mingo and others, 2010). It's averaged over the defect's orientations, multiplied by the concentration, and added to the phonon's other rates. A rate that is given for a frequency is a weighted mean over the phonons within about 12% of it, each scaled to it as the fourth power (or within about 20% and as the square, for the pure crystal's). So near a sharp resonance it can be far from the rate at that very frequency. Mass and bonds interfere, so their separate parts don't add up to the whole. A resonance here is a frequency at which one scattering channel's phase shift rises through an odd multiple of π/2, where that channel scatters as strongly as it can. It may be sharp or very broad, and is counted only if the shift goes on by at least 0.1π before it falls back. The shifts are found with the crystal's spectrum smoothed over about 0.2% of its highest frequency, so a resonance that needs a sharper feature of that spectrum, such as a flat band's edge, isn't counted. In 200 tests on coarser grids of frequencies and wavevectors, 96% gave the same result within 3%. In the others the lowest resonance moved by up to 60%, or was found on only one grid.", "The pure crystal was relaxed in each method, at 0 K and with no thermal expansion. HSE06's was relaxed in r²SCAN with the hybrid's change in the forces and stress added, as found in a supercell of 72 atoms.", "Its harmonic force constants come from moving each atom by ±0.02 Å, in r²SCAN in a supercell of 192 atoms. HSE06's and PBEsol's are those, plus the method's own difference from r²SCAN in 72 atoms. Each supercell has one k-point, away from Γ, and a cutoff of 420 eV. The dipoles' long-range part has VASP's Born charges in PBEsol, and the electronic permittivity in r²SCAN from our DFT code. It's multiplied by 1.05 in HSE06 and 0.91 in PBEsol, as fitted to their distant force constants.", "Its third- and fourth-order constants were fitted to the forces in small, randomly shaken supercells, in r²SCAN and in PBEsol. HSE06 has no fit of its own. It takes r²SCAN's, with the third order multiplied by 0.99, the ratio of the two methods' cubic forces in one shaken supercell.", "The conductivity is the lattice's alone, with three-phonon, four-phonon and natural isotope scattering, and is a mean over directions unless one is named. Relaxation times were summed over a mesh of 10,935 wavevectors, except in the three lowest branches, which our own script summed over 6,000 distinct ones that crowd towards Γ. There the three- and four-phonon rates are interpolated, with the three-phonon ones near Γ calculated on meshes two and four times as fine. For longer waves than were calculated, both are taken to fall as the square of the frequency. What the full solution of the Boltzmann equation adds to the relaxation times' result was taken from a mesh of 2,025 wavevectors, and the tunnelling between branches was added."], "known_error": "This method missed our pass mark against measurements at 300 K. For 11 impurities that give few free carriers, r²SCAN's added thermal resistivity is typically off by a factor of 1.6, either way, where the mark was 1.5. The worst three are off by 2.5 to 3, and the conductivity itself typically by 22%. Of 21 pairs of their samples that differ clearly, 15 are in the right order. A twelfth impurity gave no result. The change in the force constants is cut off beyond the nearest atoms, in every method alike. Against r²SCAN's own forces for a frozen sound wave, on ten dopants, that put the bonds' part of the scattering off by about 10% in the middle of the acoustic band, and by a typical factor of 1.5 (2.7 at worst) at the lowest frequencies tested, either way. Against published calculations of 12 defects, r²SCAN's added resistivity is within 40% for nine. For three shallow dopants it's about two to four times smaller than theirs, which we haven't explained."}, "results": {"r²SCAN": {"mean_conductivity_at_300_K_W_per_m_K": {"pure": 236, "1e17 per cm³": 236, "1e18 per cm³": 231, "1e19 per cm³": 200, "1e20 per cm³": 110, "1e21 per cm³": 41.4}, "defects_per_cm3_that_lower_it_by": {"a tenth": 5.8e+18, "half": 8.3e+19}, "with_1e20_defects_per_cm3": {"fall_at_300_K_percent": 53, "added_thermal_resistivity_at_300_K_m_K_per_kW": 4.8, "conductivity_at_300_K_with_part_of_the_scattering_W_per_m_K": {"the change of mass alone": 234, "the change of the bonds alone": 113}, "other_conductivities_W_per_m_K": {"across c, at 300 K": {"pure": 234, "with_defects": 113}, "along c, at 300 K": {"pure": 241, "with_defects": 106}, "at 200 K": {"pure": 388, "with_defects": 158}, "at 400 K": {"pure": 169, "with_defects": 87.3}, "at 600 K": {"pure": 106, "with_defects": 63.3}, "with boundaries that limit free paths to 20 nm, at 300 K": {"pure": 21.3, "with_defects": 15.9}, "with boundaries that limit free paths to 100 nm, at 300 K": {"pure": 61.5, "with_defects": 33.9}, "with boundaries that limit free paths to 1000 nm, at 300 K": {"pure": 147, "with_defects": 62.2}}, "below_which_half_of_the_heat_is_carried_by_relaxation_times_at_300_K": {"frequency_THz": {"pure": 3.5}, "free_path_nm": {"pure": 350}}, "mean_scattering_rates_of_phonons_at_300_K_per_ns": {"1 THz": {"by_the_defects": 0.14, "by_their_mass_alone": 0.00026, "by_their_bonds_alone": 0.13, "in_the_pure_crystal": 1.3}, "1.5 THz": {"by_the_defects": 0.85, "by_their_mass_alone": 0.0014, "by_their_bonds_alone": 0.82, "in_the_pure_crystal": 2.2}, "2 THz": {"by_the_defects": 3.8, "by_their_mass_alone": 0.0046, "by_their_bonds_alone": 3.6, "in_the_pure_crystal": 3.9}, "3 THz": {"by_the_defects": 66, "by_their_mass_alone": 0.031, "by_their_bonds_alone": 58, "in_the_pure_crystal": 12}, "4 THz": {"by_the_defects": 75, "by_their_mass_alone": 0.19, "by_their_bonds_alone": 76, "in_the_pure_crystal": 30}, "6 THz": {"by_the_defects": 57, "by_their_mass_alone": 0.73, "by_their_bonds_alone": 56, "in_the_pure_crystal": 27}}}, "lowest_resonance": {"frequency_THz": 3.6}, "the_guest's_neighbours": [{"to": "3 N", "distance_Å": 1.94, "stretching_constant_eV_per_Å2": 8.1}, {"to": "1 N", "distance_Å": 2.72, "stretching_constant_eV_per_Å2": 0.3}], "Ga's_neighbours_in_the_pure_crystal": [{"to": "4 N", "distance_Å": 1.95, "stretching_constant_eV_per_Å2": 8.2}], "principal_stiffnesses_against_moving_that_atom_alone_eV_per_Å2": {"As": [15.8, 15.8, 20.2], "Ga in the pure crystal": [18.7, 19.2, 19.2]}}, "HSE06": {"mean_conductivity_at_300_K_W_per_m_K": {"pure": 234, "1e17 per cm³": 234, "1e18 per cm³": 230, "1e19 per cm³": 199, "1e20 per cm³": 112, "1e21 per cm³": 43.1}, "defects_per_cm3_that_lower_it_by": {"a tenth": 6e+18, "half": 8.8e+19}, "with_1e20_defects_per_cm3": {"fall_at_300_K_percent": 52, "added_thermal_resistivity_at_300_K_m_K_per_kW": 4.7, "conductivity_at_300_K_with_part_of_the_scattering_W_per_m_K": {"the change of mass alone": 232, "the change of the bonds alone": 114}, "other_conductivities_W_per_m_K": {"across c, at 300 K": {"pure": 235, "with_defects": 115}, "along c, at 300 K": {"pure": 234, "with_defects": 106}, "at 200 K": {"pure": 390, "with_defects": 162}, "at 400 K": {"pure": 167, "with_defects": 88.3}, "at 600 K": {"pure": 104, "with_defects": 63.5}, "with boundaries that limit free paths to 20 nm, at 300 K": {"pure": 21.5, "with_defects": 16.1}, "with boundaries that limit free paths to 100 nm, at 300 K": {"pure": 60.9, "with_defects": 33.9}, "with boundaries that limit free paths to 1000 nm, at 300 K": {"pure": 144, "with_defects": 61.9}}, "below_which_half_of_the_heat_is_carried_by_relaxation_times_at_300_K": {"frequency_THz": {"pure": 3.4}, "free_path_nm": {"pure": 370}}, "mean_scattering_rates_of_phonons_at_300_K_per_ns": {"1 THz": {"by_the_defects": 0.14, "by_their_mass_alone": 0.00024, "by_their_bonds_alone": 0.14, "in_the_pure_crystal": 1.2}, "1.5 THz": {"by_the_defects": 0.88, "by_their_mass_alone": 0.0013, "by_their_bonds_alone": 0.85, "in_the_pure_crystal": 2.1}, "2 THz": {"by_the_defects": 3.9, "by_their_mass_alone": 0.0044, "by_their_bonds_alone": 3.7, "in_the_pure_crystal": 3.9}, "3 THz": {"by_the_defects": 68, "by_their_mass_alone": 0.029, "by_their_bonds_alone": 59, "in_the_pure_crystal": 12}, "4 THz": {"by_the_defects": 77, "by_their_mass_alone": 0.17, "by_their_bonds_alone": 78, "in_the_pure_crystal": 30}, "6 THz": {"by_the_defects": 57, "by_their_mass_alone": 0.74, "by_their_bonds_alone": 57, "in_the_pure_crystal": 29}}}, "lowest_resonance": {"frequency_THz": 3.6}, "the_guest's_neighbours": [{"to": "3 N", "distance_Å": 1.93, "stretching_constant_eV_per_Å2": 9.2}, {"to": "1 N", "distance_Å": 2.73, "stretching_constant_eV_per_Å2": 0.2}], "Ga's_neighbours_in_the_pure_crystal": [{"to": "3 N", "distance_Å": 1.94, "stretching_constant_eV_per_Å2": 8.1}, {"to": "1 N", "distance_Å": 1.95, "stretching_constant_eV_per_Å2": 7.6}], "principal_stiffnesses_against_moving_that_atom_alone_eV_per_Å2": {"As": [17.3, 17.3, 21.5], "Ga in the pure crystal": [18.4, 19.4, 19.4]}}, "PBEsol": {"mean_conductivity_at_300_K_W_per_m_K": {"pure": 221, "1e17 per cm³": 220, "1e18 per cm³": 215, "1e19 per cm³": 183, "1e20 per cm³": 98.1, "1e21 per cm³": 34.5}, "defects_per_cm3_that_lower_it_by": {"a tenth": 4.9e+18, "half": 7.3e+19}, "with_1e20_defects_per_cm3": {"fall_at_300_K_percent": 56, "added_thermal_resistivity_at_300_K_m_K_per_kW": 5.7, "conductivity_at_300_K_with_part_of_the_scattering_W_per_m_K": {"the change of mass alone": 218, "the change of the bonds alone": 99.7}, "other_conductivities_W_per_m_K": {"across c, at 300 K": {"pure": 220, "with_defects": 102}, "along c, at 300 K": {"pure": 223, "with_defects": 91.0}, "at 200 K": {"pure": 367, "with_defects": 137}, "at 400 K": {"pure": 157, "with_defects": 78.5}, "at 600 K": {"pure": 97.0, "with_defects": 57.1}, "with boundaries that limit free paths to 20 nm, at 300 K": {"pure": 20.6, "with_defects": 15.5}, "with boundaries that limit free paths to 100 nm, at 300 K": {"pure": 58.6, "with_defects": 32.3}, "with boundaries that limit free paths to 1000 nm, at 300 K": {"pure": 138, "with_defects": 56.7}}, "below_which_half_of_the_heat_is_carried_by_relaxation_times_at_300_K": {"frequency_THz": {"pure": 3.4}, "free_path_nm": {"pure": 350}}, "mean_scattering_rates_of_phonons_at_300_K_per_ns": {"1 THz": {"by_the_defects": 0.23, "by_their_mass_alone": 0.00028, "by_their_bonds_alone": 0.23, "in_the_pure_crystal": 1.3}, "1.5 THz": {"by_the_defects": 1.5, "by_their_mass_alone": 0.0015, "by_their_bonds_alone": 1.4, "in_the_pure_crystal": 2.4}, "2 THz": {"by_the_defects": 7.0, "by_their_mass_alone": 0.005, "by_their_bonds_alone": 6.6, "in_the_pure_crystal": 4.1}, "3 THz": {"by_the_defects": 150, "by_their_mass_alone": 0.034, "by_their_bonds_alone": 140, "in_the_pure_crystal": 13}, "4 THz": {"by_the_defects": 61, "by_their_mass_alone": 0.24, "by_their_bonds_alone": 62, "in_the_pure_crystal": 33}, "6 THz": {"by_the_defects": 52, "by_their_mass_alone": 0.68, "by_their_bonds_alone": 51, "in_the_pure_crystal": 29}}}, "lowest_resonance": {"frequency_THz": 3.0}, "the_guest's_neighbours": [{"to": "3 N", "distance_Å": 1.97, "stretching_constant_eV_per_Å2": 7.5}, {"to": "1 N", "distance_Å": 2.63, "stretching_constant_eV_per_Å2": 0.1}], "Ga's_neighbours_in_the_pure_crystal": [{"to": "4 N", "distance_Å": 1.95, "stretching_constant_eV_per_Å2": 7.9}], "principal_stiffnesses_against_moving_that_atom_alone_eV_per_Å2": {"As": [14.8, 14.8, 17.9], "Ga in the pure crystal": [17.7, 18.4, 18.4]}}}, "agreement": "At 300 K, 1e20 of these defects per cm³ lower the mean conductivity by 53% in r²SCAN, 52% in HSE06 and 56% in PBEsol. So the methods roughly agree on the added resistivity, whose largest value is 1.22 times the smallest. Beside that of the Ga that it replaces, the guest's mean stiffness is 9% lower in r²SCAN, 2% lower in HSE06 and 13% lower in PBEsol. In every method the change of the bonds alone scatters more than that of mass. The lowest resonance is at 3.6 THz in r²SCAN, 3.6 THz in HSE06 and 3.0 THz in PBEsol.", "structure": {"host": {"cell_in_Å": {"r²SCAN": {"a": 3.189, "c": 5.193}, "HSE06": {"a": 3.184, "c": 5.18}, "PBEsol": {"a": 3.181, "c": 5.182}}, "sites_in_r²SCAN": [["Ga", "2b", 0.3333, 0.6667, 0.0], ["N", "2b", 0.3333, 0.6667, 0.3768]], "starting_structure": "a calculated one from the Materials Project"}, "the_guest's_place_in_r²SCAN_as_fractions_of_the_cell": [0.334, 0.667, 0.006], "nearby_atoms_in_r²SCAN_in_Å_from_the_guest_with_x_along_a_and_y_in_the_plane_of_a_and_b": [["As", 0.0, 0.0, 0.0], ["N", 1.55, -0.89, -0.76], ["N", 0.0, 1.79, -0.76], ["N", -1.55, -0.89, -0.76], ["N", 0.0, 0.0, 2.72], ["Ga", 1.59, -2.76, -0.03], ["Ga", -3.18, 0.01, -0.03], ["Ga", -1.59, -2.76, -0.03], ["Ga", -1.6, 2.75, -0.03], ["Ga", 3.19, 0.01, -0.03], ["Ga", 1.6, 2.75, -0.03], ["Ga", 1.62, -0.94, 2.67], ["Ga", 0.0, 1.88, 2.67], ["Ga", -1.63, -0.94, 2.67], ["Ga", 1.59, -0.92, -2.72], ["Ga", 0.0, 1.84, -2.72], ["Ga", -1.59, -0.92, -2.72], ["N", 0.0, 0.0, -3.33]]}, "notes": {"on all the methods": ["These values are for this defect alone, spread at random, with no clusters or precipitates. The higher concentrations may be far more than the crystal can dissolve.", "Spin–orbit coupling is left out.", "In r²SCAN, the added resistivity at 1e20 per cm³ changes by 1.7% without the finest mesh of wavevectors, by relaxation times, and by 0.77% if the second neighbours' own force constants come from the strain alone.", "The pure crystal's own force constants and scattering rates were calculated once beforehand, in 599 core-hours, which the runs below leave out."]}, "run_times": ["r²SCAN relaxation in VASP, 4 runs (72 to 192 atoms): 747 to 3,582 s each on 32 vCPUs (AMD EPYC, Intel Xeon).", "r²SCAN relaxation in VASP (72 atoms): 220 s on 16 vCPUs (AMD EPYC).", "r²SCAN force constants in VASP, 2 runs (72 atoms): 2,127 to 2,390 s each on 16 vCPUs (AMD EPYC, Intel Xeon).", "the change in the force constants, and the supercell's stability, 4 runs: 2 s each on 4 vCPUs (AMD EPYC).", "r²SCAN force constants in VASP, 5 runs (192 atoms): 2,184 to 3,991 s each on 32 vCPUs (AMD EPYC, Intel Xeon).", "the T-matrix, and the Boltzmann equation in phono3py, 3 runs: 176 to 396 s each on 16 vCPUs (AMD EPYC, Intel Xeon).", "the scattering's phase shifts, for any resonances, 3 runs: 64 to 101 s each on 16 vCPUs (AMD EPYC, Intel Xeon).", "HSE06 relaxation in VASP (72 atoms): 1,173 s on 32 vCPUs (AMD EPYC).", "HSE06 force constants in VASP, 5 runs (72 atoms): 1,261 to 1,998 s each on 32 vCPUs (AMD EPYC).", "PBEsol relaxation in VASP (72 atoms): 307 s on 16 vCPUs (AMD EPYC).", "PBEsol force constants in VASP (72 atoms): 1,102 s on 16 vCPUs (Intel Xeon)."]}